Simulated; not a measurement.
{"formula": "Y3Ru3Ga", "space_group": "Cmcm", "property": "orbital make-up of the electronic states", "method": {"name": "r²SCAN, with Löwdin's projections of the states", "program": "our DFT code", "known_error": "In our tests on 61 crystals, our DFT code and VASP agreed within 0.05 eV on a centre and 1 point on a share nine times in ten, but another choice of orbitals often changes a share by 10 to 60% of itself, and typically moves a centre by 0.1 eV, or by 0.3 for an early metal's d and 0.7 for a metal's p."}, "notes": ["Our DFT code projects the states on free atoms' orbitals, made orthogonal by Löwdin's method, and our own script averages over energy, so counts and shares are approximate.", "A shell's centre is the mean energy of the middle 80% of its filled states, over all its element's atoms, and its marks are the means around their 10% and 90% points. Its count includes its share of the bonds, so a formally empty shell has one too.", "Energies are from the Fermi level, and states are counted down to −12 eV, or −17 for Y 4d, Ga 4s and Ga 4p. A shell may have gaps between its marks, so its centre is a mean and needn't be a level. Weight in a distant band can pull a mark far out, and the centre too.", "Densities of states are of both spins, and are converged to about 5%, except beside narrow peaks and in dips. Those at the Fermi level are averaged over about 0.1 eV, so beside a steep edge they take in its tail.", "The rest of the states lies in shells that aren't named, such as most elements' outer s, or in no orbital, as between the atoms. Most metals' empty p shells aren't projected on, so their neighbours' counts and shares take in part of that weight.", "The d shell of Y is wide enough to take in part of the neighbours' states, so its weight in the filled states and at the Fermi level can be too high."], "values": {"filled_shells": {"Y 4d": {"electrons_per_atom": 1.9, "centre_eV": -2.15, "lower_mark_eV": -4.2, "upper_mark_eV": -0.5}, "Ru 4d": {"electrons_per_atom": 7.4, "centre_eV": -2.25, "lower_mark_eV": -3.7, "upper_mark_eV": -0.7}, "Ga 4s": {"electrons_per_atom": 1.2, "centre_eV": -6.93, "lower_mark_eV": -7.6, "upper_mark_eV": -3.5}, "Ga 4p": {"electrons_per_atom": 2.2, "centre_eV": -2.76, "lower_mark_eV": -4.3, "upper_mark_eV": -0.9}}, "states_at_the_fermi_level_per_eV_per_atom": 0.61, "mean_states_per_eV_per_atom_in_ranges_from_the_fermi_level": {"−1.5 to 0 eV": 0.86, "−0.3 to 0 eV": 0.58, "0 to 0.3 eV": 0.82, "0 to 1.5 eV": 0.83}, "shares_at_the_fermi_level_percent": {"Ru 4d": 53, "Y 4d": 30, "Ga 4p": 5, "the rest": 11}, "states_at_the_fermi_level_per_eV_per_atom_of_its_element": {"Y 4d": 0.43, "Ru 4d": 0.76, "Ga 4s": 0.017, "Ga 4p": 0.2}}, "structure": {"cell": {"a": 4.216, "b": 10.301, "c": 13.307}, "sites": [["Y", "4c", 0, 0.0077, 0.25], ["Y", "8f", 0, 0.2973, 0.1046], ["Ru", "4c", 0, 0.7102, 0.25], ["Ru", "8f", 0, 0.4152, 0.594], ["Ga", "4a", 0, 0, 0]], "relaxed_in": "r²SCAN", "starting_structure": "a calculated one from the Alexandria database"}, "ground_state": {"method": "r²SCAN", "program": "our DFT code", "energy_above_hull_meV_per_atom": 15, "magnetic_order": "none"}, "notes_on_the_results": {"notes": ["Within 1.5 eV of the Fermi level the density of states, per eV and atom and averaged over about 0.1 eV, is highest (1.40) at the lower end of that range. Within 1.5 eV of the Fermi level it is lowest (0.55) at −0.10 eV."]}, "run_times": {"this_property": ["Our DFT code, r²SCAN single point with density of states (14 atoms, 243 k-points, 1,445-point k-mesh for the density of states): 47 s on 16 vCPUs (AMD EPYC)."]}}